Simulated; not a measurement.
{"formula": "GeO2", "space_group": "Pbcn", "property": "surface energy and band edges", "of": {"face": "(0 0 1)", "termination": "O, with Ge at 0.81 Å beneath it as cut"}, "method": {"name": "r²SCAN on a slab, with HSE06 for the band edges that are marked so", "program": "dft", "known_error": "In our tests on ten faces, ionisation energies were on average 0.4 eV off in HSE06 and 0.8 in r²SCAN, and up to 1.1 and 1.7 too low (MgO), and seven faces' affinities 0.3 and 0.4 eV off on average, and up to 0.9 and 1.2; the surface energy is untested."}, "notes": ["The band edges are the crystal's own, and leave out the face's states in the gap.", "The cut breaks 17.4 Ge–O (1.88 Å) bonds per nm², for the two new faces together.", "The slab is bare and stoichiometric. A learned potential (PET-OMat) chose its cut and starting positions, from which r²SCAN relaxed it, with its middle held. A reconstruction may have been missed.", "The remaining notes are on the crystal's structure and ground state.", "The gap in r²SCAN is typically 20 to 30% too narrow, by our tests."], "structure": {"cell": {"a": 4.31, "b": 5.326, "c": 4.771}, "sites": [["Ge", "4c", 0, 0.1578, 0.25], ["O", "8d", 0.2319, 0.1133, 0.5794]], "relaxed_in": "r²SCAN", "starting_structure": "a calculated one from the Materials Project", "slab": {"atoms": 60, "thickness_A": 23.9, "surface_cell": {"a": 4.31, "b": 5.33, "gamma": 90.0}}}, "values": {"surface_energy_J_per_m2": 1.53, "ionisation_energy_eV": 8.08, "electron_affinity_eV": 5.27, "ionisation_energy_hse06_eV": 8.94, "electron_affinity_hse06_eV": 4.96, "gap_at_face_eV": 2.59, "filled_surface_states_above_valence_top_eV": 0.22, "tensile_surface_stress_averaged_over_directions_N_per_m": -3.5, "outer_atoms_move_out_from_slab_middle_A": {"O": 0.17}}, "ground_state": {"method": "r²SCAN", "program": "dft", "energy_above_hull_meV_per_atom": 36, "magnetic_order": "none"}, "notes_on_the_results": {"notes": ["The remaining notes are on the crystal's structure and ground state.", "The crystal lies 36 meV per atom above another structure of this formula, one from the Materials Project in space group P4_2/mnm."]}, "run_times": {"this_property": ["The learned potential PET-OMat, first guess at the structure, which DFT may not use (12 atoms): 8 s on 4 vCPUs (Intel Xeon).", "The learned potential PET-OMat, screening and relaxations of candidate slabs, 3 runs (at most 128 atoms): from 37 s (1 face) to 5.8 min (14 faces) on 16 vCPUs, summing to 7.6 min.", "r²SCAN relaxation in a fixed cell, 6 runs (cell with vacuum): from 9 s (24 atoms, 16 k-points, 5 steps) to 45 s (60 atoms, 8 k-points, 5 steps) on 16 vCPUs, summing to 2.3 min.", "r²SCAN single point, 4 runs (cell with vacuum): from 13 s (60 atoms, 20 k-points) to 25 s (96 atoms, 10 k-points) on 16 vCPUs (AMD EPYC), summing to 65 s.", "r²SCAN single point, 8 runs: from 4 s (12 atoms, 110 k-points) to 32 s (60 atoms, 6 k-points, cell with vacuum) on 4 vCPUs (AMD EPYC), summing to 95 s.", "r²SCAN single point with band energies, 3 runs (cell with vacuum): from 22 s (36 atoms, 25 k-points, bands at 46 k-points) to 57 s (96 atoms, 10 k-points, bands at 21 k-points) on 16 vCPUs (AMD EPYC), summing to 1.9 min.", "r²SCAN single point with band energies, 2 runs (12 atoms, bands at 1 k-point): 5 s (108 k-points) and 5 s (64 k-points) on 4 vCPUs (AMD EPYC).", "HSE06 single point (12 atoms, 108 k-points): 11 s on 16 vCPUs (AMD EPYC).", "HSE06 single point, 3 runs (cell with vacuum): from 36 s (24 atoms, 9 k-points) to 9.2 min (60 atoms, 6 k-points) on 16 vCPUs (AMD EPYC), summing to 11 min.", "Together these used 6.6 vCPU-hours.", "These runs were for 3 cuts of its faces together."]}}